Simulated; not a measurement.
{"formula": "NaPa2Cl11", "space_group": "Ibam", "property": "relaxed structure and formation energy", "method": {"name": "r²SCAN+rVV10", "program": "dft", "known_error": "On compounds of Pa to Cm in our tests, with or without rVV10, it missed over 50 measured formation enthalpies by 0.07 to 0.08 eV per atom and 147 volumes by 2.2% on average. Its competing phases and elements may have used any of our builds. Put on one zero, their energies agreed within 0.13 meV per atom in nine of ten, but about one magnetic run in fifty ended in another state."}, "notes": ["The values with spin–orbit coupling rest on a further run, with no atom moved. All the others leave it out. With Pa to Cm we haven't tested the coupling's effect on the formation energy against measurement, and it can differ much between functionals and between programs.", "The hull is built from a list of measured and predicted phases of these elements, in the same method. Most of those were relaxed by a learned potential and then loosely by DFT, which in a few left the potential's cell as it was.", "In our tests the cohesive energies of Th to Cm missed by up to 1 eV per atom.", "A label such as Cl1 counts that element's sites, in the structure's order.", "The formation energy is relative to bcc Na, tetragonal Pa and Cl₂ molecules.", "Our list of phases has no other structure of this formula, so none was compared.", "Few compounds of Pa have been made, so a missing competing phase is likelier than usual.", "Protactinium has no stable isotope, so this crystal is radioactive.", "Where empty 5f levels set the gap, that in r²SCAN+rVV10 can be far narrower than a hybrid functional's, and we haven't tested it against measurement.", "With spin–orbit coupling a gap in r²SCAN+rVV10 is usually too narrow, so it needn't be nearer the real one than the gap without."], "structure": {"cell": {"a": 10.806, "b": 13.603, "c": 13.22}, "sites": [["Na", "4a", 0, 0, 0.25], ["Pa", "8j", 0.2308, 0.4216, 0], ["Cl", "4d", 0.5, 0, 0], ["Cl", "8j", 0.0577, 0.8464, 0], ["Cl", "16k", 0.1584, 0.3117, 0.1397], ["Cl", "16k", 0.2048, 0.0501, 0.1314]], "relaxed_in": "r²SCAN+rVV10", "before_relaxation": {"source": "a calculated one from the Alexandria database", "space_group": "Ibam", "cell": {"a": 10.73, "b": 15.562, "c": 14.171}, "sites": [["Na", "4a", 0, 0, 0.25], ["Pa", "8j", 0.2266, 0.4187, 0], ["Cl", "4d", 0.5, 0, 0], ["Cl", "8j", 0.0647, 0.8475, 0], ["Cl", "16k", 0.146, 0.3228, 0.1282], ["Cl", "16k", 0.2006, 0.0281, 0.1257]]}}, "values": {"formation_energy_eV_per_atom": -2.105, "energy_above_hull_meV_per_atom": 70, "cohesive_energy_eV_per_atom": 4.2, "band_gap_eV": 2.69, "gap_is_direct": true, "least_direct_gap_eV": 2.69, "density_g_per_cm3": 2.99, "volume_Å3_per_atom": 34.7, "magnetic_order": "none", "formation_energy_with_spin_orbit_eV_per_atom": -2.117, "band_gap_with_spin_orbit_eV": 2.52, "least_direct_gap_with_spin_orbit_eV": 2.52, "dimensions_of_bonding": 2, "is_polar": false, "nearest_neighbours_Å": {"Pa–Cl": 2.5, "Na–Cl": 2.8}, "neighbours": {"Na": "4 Cl at 2.80 Å [NaCl₄, with angles of 75, 112 and 152°]", "Pa": "6 Cl (3 at 2.50, 2 at 2.56 and 1 at 2.71 Å) [PaCl₆ octahedron, angles 85 to 95°]", "Cl1": "2 Pa at 2.71 Å (180° apart)", "Cl2": "1 Pa at 2.50 Å", "Cl3": "1 Pa at 2.50 Å", "Cl4": "1 Pa at 2.56 Å and 1 Na at 2.80 Å"}, "lowest_mixture_of_other_formulas": [{"formula": "NaPaCl6", "space_group": "R-3", "share_of_atoms": 0.571, "formation_energy_eV_per_atom": -2.188, "structure_is_by_analogy": true}, {"formula": "PaCl5", "space_group": "C2/c", "share_of_atoms": 0.429, "formation_energy_eV_per_atom": -2.158, "structure_is_from": "the Materials Project"}], "energy_above_that_mixture_meV_per_atom": 70}, "notes_on_the_results": {"notes": ["DFT reaches this structure both by itself and after a learned potential has taken the relaxation's first steps. No distortion of lower symmetry was looked for, except any that an order of spins or orbitals brings, so the crystal may be unstable against one.", "Through its 4 Cl, Na shares corners with 4 Pa. Through its 6 Cl, Pa shares corners with 2 Na and 1 Pa (Pa–Cl–Pa 180°).", "The strongest bonds, judged by their lengths, form layers, and the shortest contact between those is Cl–Cl at 3.60 Å.", "No moments survive from a start with parallel spins.", "The band gap is direct, at the zone-boundary point k = (0, 1, 0). The valence bands are as high at Γ, to within 0.01 eV. Here k is in the reciprocal axes of the conventional cell."]}, "run_times": {"relaxation_and_ground_state": ["The learned potential PET-MAD, first guess at the structure, which DFT may not use (28 atoms): 19 s on 4 vCPUs (AMD EPYC).", "r²SCAN+rVV10 single point, 2 runs (28 atoms, 16 k-points, spin-polarised): 26 to 33 s each on 16 vCPUs (Intel Xeon).", "r²SCAN+rVV10 single point (28 atoms, 2×2×2 k-mesh): 20 s on 4 vCPUs (Intel Xeon).", "r²SCAN+rVV10 relaxation, 4 runs (28 atoms): from 8 s (2×2×2 k-mesh, 2 steps) to 33 s (16 k-points, 8 steps) on 16 vCPUs, summing to 67 s.", "r²SCAN+rVV10 single point with band energies, 2 runs (28 atoms, 16 k-points): 18 s (bands at 15 k-points) and 39 s (bands at 39 k-points) on 16 vCPUs (Intel Xeon).", "r²SCAN+rVV10+SOC single point with band energies, 2 runs (28 atoms, 2×2×2 k-mesh): 34 s (bands at 11 k-points) and 37 s (with a search for the band edges over many further k-points) on 16 vCPUs (Intel Xeon).", "Together these used 70 vCPU-minutes."]}}